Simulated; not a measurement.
{"formula": "Ba10Bi4O3", "space_group": "I4/mmm", "property": "Bader charges", "method": {"name": "r²SCAN+rVV10, with Bader's analysis of the density", "program": "our DFT code", "known_error": "In our tests on over 100 crystals, our DFT code's and VASP's mean charges of an element differed by 0.01 e in the median, and by about 0.3 e at most, in perchlorates, where our DFT code's match a calculation with all the electrons."}, "notes": ["Sites are numbered by element in the order of the structure's list, and are given only where an element's atoms differ by 0.05 e or more.", "A Bader charge is not an oxidation state: in a salt it's usually smaller, and in an alloy it also counts how the atoms share the space.", "Our own script averages the atoms' charges, and gives any maximum of the density on a bond between two like atoms of a non-metal or metalloid to those atoms.", "Electrons between the atoms, as in an electride, count as an atom's unless the density has a maximum there.", "The values leave out spin–orbit coupling."], "structure": {"cell": {"a": 5.371, "c": 39.875}, "sites": [["Ba", "4c", 0, 0.5, 0], ["Ba", "4e", 0, 0, 0.0681], ["Ba", "4e", 0, 0, 0.2129], ["Ba", "8g", 0, 0.5, 0.137], ["Bi", "4e", 0, 0, 0.3016], ["Bi", "4e", 0, 0, 0.4321], ["O", "2a", 0, 0, 0], ["O", "4e", 0, 0, 0.1371]], "relaxed_in": "r²SCAN+rVV10", "starting_structure": "a calculated one from the Alexandria database"}, "values": {"mean_charges_e": {"Ba": 1.21, "Bi": -1.89, "O": -1.49}, "charges_of_unlike_sites_e": {"Ba1": 1.13, "Ba2": 1.15, "Ba3": 1.3, "Ba4": 1.22}, "mean_basin_volumes_Å3": {"Ba": 29.3, "Bi": 58.3, "O": 16.3}}, "ground_state": {"method": "r²SCAN+rVV10", "program": "our DFT code", "energy_above_hull_meV_per_atom": 20, "magnetic_order": "none"}, "run_times": {"this_property": ["Our DFT code, r²SCAN+rVV10 single point with Bader charges (17 atoms, 243 k-points): 21 s on 16 vCPUs (AMD EPYC)."]}}